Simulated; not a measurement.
{"fragment": "Si2H6", "formula": "Si2H6", "covered_by": "(CH3)3CN*, 4 in the cell, or 2.4 a nm²", "face": "tetragonal MoSi₂(112)", "about": "Part of a network of reactions for the thermal atomic layer deposition of MoSi2 on itself. The slab was cut from the crystal at rev-vdW-DF2's lattice (a = 3.215, c = 7.867 Å), and is 8.3 Å thick, with its lowest 57% of atoms held and Si outermost. In rev-vdW-DF2 it had the lowest surface energy of 19 endings of 9 low-index faces that aren't polar, each in its smallest cell, at chemical potentials midway between those of the film's equilibria with its two neighbouring solids. In rev-vdW-DF2's tests of this slab with Cl, CO and an adatom, a finer k-mesh than the energies' moved an energy of adsorption by up to 0.02 eV (1.8%), a wider cell (where the site was the same) by 0.03 eV (2.3%), and more held layers by 0.09 eV (7.4%), where the percentages are of those energies' mean size. Its outer atoms shift off their symmetric places, in patterns that lie within 0.02 eV a cell of one another. The film is taken to be this form of the crystal, though it may grow in another, or be amorphous.", "method": "Plane-wave PAW DFT in our DFT code. rev-vdW-DF2 made the structures and vibrations, from starts that learned potentials proposed, and r²SCAN+rVV10, optB88-vdW and RPBE are single points on those structures. optB88-vdW is close kin to rev-vdW-DF2, so their agreement shows little. RPBE has no dispersion, so it binds large fragments too weakly, to the slab and to each other. A star marks what is adsorbed. Energies are electronic, with no zero-point energy unless they say so. PET-MAD ran with D3 dispersion. The slab is Mo32Si80, with its lowest 64 atoms held, in a cell of 1.65 nm² by 30 Å, with a dipole correction. Its k-mesh is 2×2 shifted for structures and 2×2 shifted for energies, which are extrapolated from a Gaussian smearing of 0.2 eV. Each energy had a search for lower electronic states. rev-vdW-DF2's also tested for a magnet, and the other methods have spin only where it found one. In a bond or a structure the slab's atoms are marked (s) and the layer's (l), and z is from the slab's highest atom under the layer alone. Atoms count as bonded within 1.22 times the sum of their covalent radii plus 0.1 Å, and hollows of different stacking aren't told apart. Wavenumbers are with the slab held still, so by the reduced mass the stretch of a bond to one of its atoms is too low, by up to about half where that atom is much the lighter. The layer is held still too, so the stretch of a heavy atom's bond to one of its light atoms can be several times too low. The layer's copies are spectators, and whatever the equation names is added to them. Every structure has that same count, which stay whole on the slab but are arranged anew, and its energy is taken against the layer alone, as its own search arranged it, which needn't be the lowest way. What is added can squeeze the spectators into the rest of a small cell, which can cost more than on a wide face at this coverage. Only a metal atom that is added, bare or in a complex, may bond to spectators, and not if one of its ligands is their like. Any other bond to one counts as another species, and so as another step. Whether such a layer would form, or last at a process's temperature, isn't tested here.", "the_layer_alone_in_rev-vdW-DF2": {"copies_by_their_bonds": {"N to 1 Mo and 2 Si": 4}}, "known_errors": ["Against 9 binding energies of H, O and small molecules on Ru, Rh and Ir, derived from measurements, the mean absolute error was 0.33 eV (29% of the mean size) in rev-vdW-DF2, 0.49 (43%) in r²SCAN+rVV10, 0.33 (29%) in optB88-vdW and 0.29 (25%) in RPBE. In rev-vdW-DF2, all of them were too strong. RPBE's error is mostly that of NH₃ and two alkanes, which it binds too weakly or not at all. In rev-vdW-DF2, 7 differences between them of over 0.2 eV (0.61 on average) were 25% off, and 100% had the right sign. So rev-vdW-DF2 missed our pass mark (0.2 eV and 25%, with differences under 50% off and 85% right in sign). Trends between faces are barely tested. No measured case had a halogen, a precursor or a large ligand, or was on Mo or a compound.", "That check is of clean faces. Among spectators only two values were checked, water's binding among O on Ru and CO's barrier to burning among O on Rh (with 0.44 of a layer, against the measured 0.5), and the mean absolute error was 0.18 eV (20% of the mean size) in rev-vdW-DF2, 0.33 (37%) in r²SCAN+rVV10, 0.18 (21%) in optB88-vdW and 0.27 (30%) in RPBE. These are too few for a pass.", "A lower arrangement may exist. A fragment that is no step's reactant has seldom had such a start.", "Of 161 random states and tops on covered faces, a search twice as long from another seed found one lower by over 0.1 eV for 29 (18%), by 1.12 eV at most, and only a higher one for 25. It found one for 1 of the 2 that had none.", "In 14 random cases with no spin in the narrower cells, VASP's r²SCAN+rVV10 gave the saddles' heights over their two ends within 0.008 eV of this program's on average (1.0% of their mean size), and 0.04 eV at worst."], "search": "The learned potential PET-MAD relaxed 56 starts, and then 48 changes to the lowest. The starts brought the free molecule down onto the layer or into a hole in it, or took its poses from the clean face, so a lower form may lie behind a barrier. Another learned potential relaxed the lowest again. DFT relaxed 4 of the proposed structures.", "reaction": "Si2H6(g) → Si2H6*", "its_energy_eV": {"covered": {"rev-vdW-DF2": -0.34, "r²SCAN+rVV10": -0.33, "optB88-vdW": -0.46, "RPBE": 0.22, "range": "0.68 eV, 201% of their mean size (0.13 eV without RPBE)", "signs": "differ, but only by RPBE's"}, "clean": {"rev-vdW-DF2": -0.39, "r²SCAN+rVV10": -0.38, "optB88-vdW": -0.46, "RPBE": 0.21}}, "rise_from_the_clean_face_eV": {"rev-vdW-DF2": 0.05, "r²SCAN+rVV10": 0.04, "optB88-vdW": 0.0, "RPBE": 0.02, "range": "0.05 eV, of values near zero (0.05 eV without RPBE)", "signs": "too near zero to tell"}, "in_rev-vdW-DF2": {"bonded": "it lies clear of the slab", "bonded_on_the_clean_face": "no bond to the slab", "bonds_to_the_slab_Å": "none, and the nearest contact is 3.33 Å", "own_bonds_Å": {"Si1–H2": 1.49, "Si1–H3": 1.5, "Si1–H4": 1.5, "Si1–Si5": 2.35, "Si5–H6": 1.49, "Si5–H7": 1.49, "Si5–H8": 1.49}, "bader_charge_e": 0.0, "bader_charges_e": {"Si1": 1.96, "H2": -0.65, "H3": -0.65, "H4": -0.64, "Si5": 1.92, "H6": -0.65, "H7": -0.65, "H8": -0.65}, "work_function_eV": {"the_layer_alone": 3.35, "with_it": 3.42}, "wavenumbers_cm-1": "42 42 49 58 72 129 168 372 383 419 608 611 815 889 908 912 922 926 2134 2144 2151 2151 2161 2163", "to_the_nearest_spectators_Å": ["H2–H(l) 2.62", "Si5–H(l) 3.05", "Si1–H(l) 3.42"], "structure_Å": "Si1 0.00 0.00 4.54; H2 -0.87 1.17 4.85; H3 -0.73 -1.24 4.93; H4 0.25 -0.04 3.06; Si5 1.98 0.16 5.79; H6 2.88 1.22 5.25; H7 2.72 -1.14 5.78; H8 1.64 0.49 7.21; H(l) -2.09 3.20 3.72; H(l) 3.47 -1.02 3.41; H(l) -3.07 -1.02 3.43"}, "notes": ["Some of the clean face's values are from a cell of another width."], "run_times": ["a search for a fragment's layers with the learned potential PET-MAD (224 atoms): 6,146 s on 16 vCPUs (AMD EPYC).", "anneals by molecular dynamics, and relaxations with a learned potential, and not DFT (168 atoms): 145 s on one shared H100.", "relaxations with a learned potential, and not DFT, 2 runs (168 to 176 atoms): 2 s each on one shared H100.", "rev-vdW-DF2 relaxation of a slab in our DFT code, 6 runs (168 to 176 atoms): 158 to 1,495 s each on 16 vCPUs (AMD EPYC, Intel Xeon).", "rev-vdW-DF2 single point on a slab in our DFT code, with a search for lower electronic states, 4 runs (168 to 176 atoms): 95 to 385 s each on 16 vCPUs (AMD EPYC, Intel Xeon).", "a search for a fragment's poses with the learned potential PET-MAD (120 atoms): 468 s on 16 vCPUs (Intel Xeon).", "a search for a fragment's poses among spectators with the learned potential PET-MAD (176 atoms): 838 s on 16 vCPUs (AMD EPYC).", "r²SCAN+rVV10 single point on a slab in our DFT code, with a search for lower electronic states, 2 runs (168 to 176 atoms): 130 to 254 s each on 16 vCPUs (AMD EPYC).", "optB88-vdW single point on a slab in our DFT code, with a search for lower electronic states, 2 runs (168 to 176 atoms): 49 to 94 s each on 16 vCPUs (AMD EPYC, Intel Xeon).", "RPBE single point on a slab in our DFT code, with a search for lower electronic states, 2 runs (168 to 176 atoms): 46 to 81 s each on 16 vCPUs (AMD EPYC, Intel Xeon).", "rev-vdW-DF2 force constants of an adsorbate by finite differences in our DFT code, 2 runs (176 atoms): 606 to 675 s each on 16 vCPUs (AMD EPYC)."]}